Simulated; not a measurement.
{"formula": "CrTe3", "space_group": "P-1", "property": "altermagnetism and spin splitting", "method": {"name": "r²SCAN+rVV10", "program": "dft", "known_error": "Its classing of a given order agreed with a second analysis for all 137 antiferromagnets in our tests, so it is as sure as the calculated order and structure."}, "notes": ["These values belong to the calculated collinear order, which may well not be the real one, and another order would have others.", "The values leave out spin–orbit coupling.", "The remaining notes are on the crystal's structure and ground state.", "r²SCAN+rVV10 can give a metal moments that are too large, or that the real one lacks, and can choose the wrong order."], "caution": "The crystal's structure or ground state is in some doubt; see the notes after the results.", "values": {"is_altermagnet": false, "largest_spin_moment_within_a_sphere_μB": 3.0}, "structure": {"cell": {"a": 7.393, "b": 7.948, "c": 9.188, "alpha": 74.55, "beta": 70.49, "gamma": 68.41}, "sites": [["Cr", "2i", 0.1004, 0.208, 0.3437], ["Cr", "2i", 0.3952, 0.792, 0.6525], ["Te", "2i", 0.0417, 0.8148, 0.8935], ["Te", "2i", 0.2103, 0.5029, 0.7615], ["Te", "2i", 0.2282, 0.8336, 0.415], ["Te", "2i", 0.2712, 0.166, 0.5783], ["Te", "2i", 0.2987, 0.494, 0.2318], ["Te", "2i", 0.4619, 0.1707, 0.1168]], "relaxed_in": "r²SCAN+rVV10", "starting_structure": "a calculated one from the Open Quantum Materials Database"}, "ground_state": {"method": "r²SCAN+rVV10", "program": "dft", "energy_above_hull_meV_per_atom": 127, "magnetic_order": "antiferromagnetic"}, "notes_on_the_results": {"notes": ["In the calculated order, spins are opposed in all of the Cr1–Cr2 pairs at 3.65 Å and in none at 3.74 Å. An element's sites are numbered as they come in the structure. The real crystal's pattern can be another.", "It isn't an altermagnet, since a translation takes one spin's atoms to the other's, which makes the two spins' bands the same at every k-point. None of the orders that were searched is one.", "The remaining notes are on the crystal's structure and ground state.", "The crystal's relaxation began in space group P2_1/m with 8 atoms in the primitive cell, and didn't keep that symmetry.", "Another structure of this formula, one from the Materials Project in space group P2_1/c, lies 124 meV per atom below the crystal.", "A non-collinear magnetic order, of which none was calculated, is likely to be lower."]}}